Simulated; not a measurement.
{"formula": "Ba2Fe3B5", "space_group": "C2", "property": "relaxed structure and formation energy", "method": {"name": "r²SCAN", "program": "dft", "known_error": "On magnetic metals in our tests, it missed measured formation enthalpies by 0.08 eV per atom and volumes by 2% on average. Its competing phases and elements may have used any of our builds. Put on one zero, their energies agreed within 0.13 meV per atom in nine of ten, but about one magnetic run in fifty ended in another state."}, "notes": ["The hull is built from a list of measured and predicted phases of these elements, in the same method. Most of those were relaxed by a learned potential and then loosely by DFT, which in a few left the potential's cell as it was.", "In our tests the cohesive energies of 22 transition metals missed by 0.4 eV per atom on average, and a compound carries its elements' errors in proportion.", "The states at the Fermi level are averaged over about 0.1 eV.", "A label such as Fe1 counts that element's sites, in the structure's order.", "The formation energy is relative to bcc Ba, ferromagnetic bcc Fe and α-rhombohedral B.", "Our list of phases has no other structure of this formula, so none was compared.", "r²SCAN puts the magnetic metals Cr, Fe and Co too low in energy beside many of their compounds, so one that has been made can seem unstable, most of all where that element is among its competing phases. In our tests, the formation energies of CoSb, Co₂P, Zr₂Co, HfCo₂, FeGe, FeSi and Cr₃Si lay about 0.1 to 0.2 eV per atom above measured ones, but those of Pt's alloys with Cr or Fe (CrPt₃, FePt, FePt₃ and Fe₃Pt) lay about as far below.", "r²SCAN can give a metal moments that are too large, or that the real one lacks, and can choose the wrong order."], "caution": "Some of these results are doubtful; see the notes after them.", "structure": {"cell": {"a": 11.148, "b": 3.96, "c": 7.723, "beta": 123.67}, "sites": [["Ba", "4c", 0.1722, 0, 0.7821], ["Fe", "2a", 0, 0.2287, 0], ["Fe", "4c", 0.1375, 0.4974, 0.4129], ["B", "2b", 0, 0.4951, 0.5], ["B", "4c", 0.0426, 0.7326, 0.1267], ["B", "4c", 0.1431, 0.0069, 0.3256]], "relaxed_in": "r²SCAN", "before_relaxation": {"source": "a guess, made by putting other elements into a structure that a learned potential had relaxed, and scaling its cell", "space_group": "C2", "cell": {"a": 10.292, "b": 4.018, "c": 7.843, "beta": 124.14}, "sites": [["Ba", "4c", 0.1622, 0, 0.766], ["Fe", "2a", 0, 0.2185, 0], ["Fe", "4c", 0.1347, 0.4884, 0.4057], ["B", "2b", 0, 0.4943, 0.5], ["B", "4c", 0.0333, 0.7234, 0.1226], ["B", "4c", 0.1409, 0.0053, 0.3139]]}}, "values": {"formation_energy_eV_per_atom": 0.01, "energy_above_hull_meV_per_atom": 325, "cohesive_energy_eV_per_atom": 4.89, "band_gap_eV": 0.0, "states_at_fermi_level_per_eV_per_atom": 0.41, "unenhanced_sommerfeld_coefficient_mJ_per_K2_per_mol_of_atoms": 0.96, "density_g_per_cm3": 5.81, "volume_Å3_per_atom": 14.19, "magnetic_order": "antiferromagnetic", "kind_of_order_is_decided_in_this_method": true, "net_moment_μB_per_formula_unit": 0.0, "dimensions_of_bonding": 3, "is_polar": true, "nearest_neighbours_Å": {"B–B": 1.63, "Fe–B": 1.99, "Ba–B": 2.76}, "neighbours": {"Ba": "8 B at 2.76 to 3.36 Å, 5 Fe at 3.21 to 3.32 Å and 2 Ba at 3.43 Å [1 more B at 3.58 Å]", "Fe1": "6 B (2 at 2.13, 2 at 2.16 and 2 at 2.28 Å), 2 Fe at 2.87 Å and 4 Ba (2 at 3.24 and 2 at 3.30 Å)", "Fe2": "5 B (1 at 1.99, 2 at 2.07 and 2 at 2.14 Å) and 3 Fe (1 at 2.87 and 2 at 2.88 Å)", "B1": "2 Fe at 1.99 Å (179° apart) and 4 Ba (2 at 2.76 and 2 at 2.79 Å)", "B2": "2 B at 1.63 and 1.70 Å (137° apart), 3 Fe (1 at 2.07, 1 at 2.13 and 1 at 2.16 Å) and 2 Ba at 3.00 and 3.04 Å", "B3": "1 B at 1.70 Å, 4 Fe (1 at 2.07, 2 at 2.14 and 1 at 2.28 Å) and 4 Ba at 3.13 to 3.36 Å"}, "lowest_mixture_of_other_formulas": [{"formula": "Fe2B", "space_group": "I4/mcm", "share_of_atoms": 0.45, "formation_energy_eV_per_atom": -0.243, "structure_is_from": "the Materials Project"}, {"formula": "BaB6", "space_group": "Pm-3m", "share_of_atoms": 0.408, "formation_energy_eV_per_atom": -0.503, "structure_is_from": "the Materials Project"}, {"formula": "Ba", "share_of_atoms": 0.142}], "energy_above_that_mixture_meV_per_atom": 325}, "notes_on_the_results": {"notes": ["DFT reaches this structure both by itself and after a learned potential has taken the relaxation's first steps. No distortion of lower symmetry was looked for, except any that an order of spins or orbitals brings, so the crystal may be unstable against one.", "In its magnetic order, a distortion strains the crystal by up to 0.3% and shifts atoms by up to 0.03 Å, which is averaged out in the structure that is given."]}, "run_times": {"relaxation_and_ground_state": ["The learned potential PET-OMat, first guess at the structure, which DFT may not use (10 atoms): 9 s on 4 vCPUs (AMD EPYC).", "r²SCAN single point, 3 runs (10 atoms): from 17 s to 20 s (both of those: 72 k-points, spin-polarised) on 4 vCPUs (AMD EPYC), summing to 54 s.", "r²SCAN single point, 29 runs (spin-polarised): from 9 s (10 atoms, 200 k-points, light settings) to 58 s (20 atoms, 378 k-points) on 16 vCPUs (AMD EPYC), summing to 8.0 min.", "r²SCAN relaxation, 5 runs (spin-polarised): from 12 s (10 atoms, 108 k-points, 3 steps) to 63 s (20 atoms, 168 k-points, 6 steps) on 16 vCPUs (AMD EPYC), summing to 2.8 min.", "r²SCAN single point with band energies (20 atoms, 378 k-points, bands at 445 k-points, spin-polarised): 2.9 min on 16 vCPUs (AMD EPYC).", "Together these used 3.7 vCPU-hours."]}}